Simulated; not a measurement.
{"formula": "BaSrNbO4", "space_group": "I4mm", "property": "relaxed structure and formation energy", "method": {"name": "r²SCAN", "program": "dft", "known_error": "On oxides and halides in our tests, it missed measured formation enthalpies by 0.07 eV per atom and volumes by 1% on average. Its competing phases and elements may have used any of our builds. Put on one zero, their energies agreed within 0.13 meV per atom in nine of ten, but about one magnetic run in fifty ended in another state."}, "notes": ["A learned potential took the relaxation's first steps, and DFT finished it. No distortion of lower symmetry was looked for, except any that an order of spins or orbitals brings, so the crystal may be unstable against one.", "The hull is built from a list of measured and predicted phases of these elements, in the same method. Most of those were relaxed by a learned potential and then loosely by DFT, which in a few left the potential's cell as it was.", "In our tests the cohesive energies of 22 transition metals missed by 0.4 eV per atom on average, and a compound carries its elements' errors in proportion.", "The states at the Fermi level are averaged over about 0.1 eV.", "A label such as O1 counts that element's sites, in the structure's order.", "The formation energy is relative to bcc Ba, fcc Sr (ferromagnetic in r²SCAN, unlike the real metal; the moments lower that metal by about 8 meV per Sr atom), bcc Nb and O₂ molecules.", "Our list of phases has no other structure of this formula, so none was compared.", "Without a U, r²SCAN can turn an insulating oxide or halide with moments into a metal.", "r²SCAN can give a metal moments that are too large, or that the real one lacks, and can choose the wrong order."], "structure": {"cell": {"a": 4.047, "c": 13.132}, "sites": [["Ba", "2a", 0, 0, 0], ["Sr", "2a", 0, 0, 0.2937], ["Nb", "2a", 0, 0, 0.6503], ["O", "2a", 0, 0, 0.4882], ["O", "2a", 0, 0, 0.8067], ["O", "4b", 0, 0.5, 0.153]], "relaxed_in": "r²SCAN", "before_relaxation": {"source": "a calculated one from the Alexandria database", "space_group": "I4mm", "cell": {"a": 4.119, "c": 13.146}, "sites": [["Ba", "2a", 0, 0, 0], ["Sr", "2a", 0, 0, 0.2905], ["Nb", "2a", 0, 0, 0.6487], ["O", "2a", 0, 0, 0.4866], ["O", "2a", 0, 0, 0.805], ["O", "4b", 0, 0.5, 0.1516]]}}, "values": {"formation_energy_eV_per_atom": -3.019, "energy_above_hull_meV_per_atom": 56, "cohesive_energy_eV_per_atom": 6.11, "band_gap_eV": 0.0, "states_at_fermi_level_per_eV_per_atom": 0.25, "unenhanced_sommerfeld_coefficient_mJ_per_K2_per_mol_of_atoms": 0.58, "density_g_per_cm3": 5.9, "volume_Å3_per_atom": 15.36, "magnetic_order": "antiferromagnetic", "kind_of_order_is_decided_in_this_method": true, "net_moment_μB_per_formula_unit": 0.0, "dimensions_of_bonding": 3, "is_polar": true, "nearest_neighbours_Å": {"Nb–O": 2.02, "Ba–O": 2.54, "Sr–O": 2.55}, "neighbours": {"Ba": "9 O (1 at 2.54, 4 at 2.85 and 4 at 2.87 Å)", "Sr": "9 O (1 at 2.55, 4 at 2.74 and 4 at 2.87 Å)", "Nb": "6 O (4 at 2.02, 1 at 2.05 and 1 at 2.13 Å) [NbO₆ octahedron]", "O1": "1 Nb at 2.13 Å, 1 Sr at 2.55 Å and 4 Ba at 2.87 Å", "O2": "1 Nb at 2.05 Å, 1 Ba at 2.54 Å and 4 Sr at 2.87 Å", "O3": "2 Nb at 2.02 Å (178° apart), 2 Sr at 2.74 Å and 2 Ba at 2.85 Å"}, "shortest_distances_of_other_pairs_Å": {"Sr–Nb": 3.43, "Ba–Nb": 3.48, "Ba–Sr": 3.86}, "lowest_mixture_of_other_formulas": [{"formula": "BaNbO3", "space_group": "Pm-3m", "share_of_atoms": 0.714, "formation_energy_eV_per_atom": -3.116, "structure_is_from": "the Materials Project"}, {"formula": "SrO", "space_group": "Fm-3m", "share_of_atoms": 0.286, "formation_energy_eV_per_atom": -2.976, "structure_is_from": "the Materials Project"}], "energy_above_that_mixture_meV_per_atom": 56}, "notes_on_the_results": {"notes": ["Through its 9 O, Ba shares faces with 4 Ba, 1 Sr and 4 Nb, edges with 4 Sr, and corners with 4 Ba, 4 Sr and 1 Nb. Through its 9 O, Sr shares faces with 1 Ba, 4 Sr and 4 Nb, edges with 4 Ba, and corners with 4 Ba, 4 Sr and 1 Nb. Through its 6 O, Nb shares faces with 4 Ba and 4 Sr, and corners with 1 Ba, 1 Sr and 4 Nb (Nb–O–Nb 178°)."]}, "run_times": {"relaxation_and_ground_state": ["The learned potential PET-MAD, first guess at the structure, which DFT may not use (7 atoms): 14 s on 4 vCPUs (AMD EPYC).", "r²SCAN single point, 10 runs: from 5 s (7 atoms, 147 k-points, light settings) to 34 s (7 atoms, 800 k-points, spin-polarised) on 4 vCPUs (AMD EPYC), summing to 2.4 min.", "r²SCAN single point, 3 runs (spin-polarised): from 13 s (14 atoms, 144 k-points, light settings) to 24 s (28 atoms, 108 k-points, light settings) on 16 vCPUs (AMD EPYC), summing to 53 s.", "r²SCAN relaxation, 3 runs (spin-polarised): from 19 s (7 atoms, 800 k-points, 5 steps) to 27 s (14 atoms, 400 k-points, 6 steps) on 16 vCPUs (AMD EPYC), summing to 70 s.", "r²SCAN single point with band energies (14 atoms, 400 k-points, bands at 123 k-points, spin-polarised): 26 s on 16 vCPUs (AMD EPYC).", "Together these used 50 vCPU-minutes."]}}